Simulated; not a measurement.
{"formula": "ErMo(CN)8·4H2O", "space_group": "P4/nmm", "property": "orbital make-up of the electronic states", "method": {"name": "r²SCAN+rVV10, with Löwdin's projections of the states", "program": "our DFT code", "known_error": "In our tests on 61 crystals, our DFT code and VASP agreed within 0.05 eV on a centre and 1 point on a share nine times in ten, but another choice of orbitals often changes a share by 10 to 60% of itself, and typically moves a centre by 0.1 eV, or by 0.3 for an early metal's d and 0.7 for a metal's p."}, "notes": ["Our DFT code projects the states on free atoms' orbitals, made orthogonal by Löwdin's method, and our own script averages over energy, so counts and shares are approximate.", "A shell's centre is the mean energy of the middle 80% of its filled states, over all its element's atoms, and its marks are the means around their 10% and 90% points. Its count includes its share of the bonds, so a formally empty shell has one too.", "What a shell has below the lowest energy that is counted, as in the 2s bands of N, O and F, is left out, so its count can be short.", "Energies are from the valence-band top, and states are counted down to −12 eV. A shell may have gaps between its marks, so its centre is a mean and needn't be a level. Weight in a distant band can pull a mark far out, and the centre too.", "The shares of the highest filled and the lowest empty state are means over any states that are degenerate with them. Those within 0.3 eV can differ, since a flatter band nearby can outweigh that state.", "The rest of the states lies in shells that aren't named, such as most elements' outer s, or in no orbital, as between the atoms. Most metals' empty p shells aren't projected on, so their neighbours' counts and shares take in part of that weight.", "The d shell of Er is wide enough to take in part of the neighbours' states, so its weight in the filled states can be too high.", "The remaining notes are on the crystal's structure and ground state.", "Er is calculated as trivalent, with its 4f electrons held in the core, so their moment and levels are left out. Its PAW file is pslibrary's, regenerated with an added f projector that was set by agreement with VASP.", "Without a U, the gap in r²SCAN+rVV10 of a compound with moments on an open d shell can be several times too narrow.", "r²SCAN+rVV10 can choose the wrong magnetic order, or give one to a crystal that really has none."], "structure": {"origin_choice": 2, "cell": {"a": 10.398, "c": 7.657}, "sites": [["Er", "2c", 0.25, 0.25, 0.2926], ["Mo", "2a", 0.75, 0.25, 0], ["C", "8i", 0.25, 0.5526, 0.0802], ["C", "8i", 0.25, 0.6295, 0.7723], ["O", "8j", 0.1147, 0.1147, 0.4508], ["N", "8i", 0.25, 0.0524, 0.1298], ["N", "8i", 0.25, 0.5661, 0.6482], ["H", "16k", 0.0432, 0.1501, 0.5186]], "relaxed_in": "r²SCAN+rVV10", "starting_structure": "a measured one from the Crystallography Open Database"}, "values": {"filled_shells": {"Er 5d": {"electrons_per_atom": 1.2, "centre_eV": -3.78, "lower_mark_eV": -5.7, "upper_mark_eV": -2.2}, "Mo 4d": {"electrons_per_atom": 4.7, "centre_eV": -4.04, "lower_mark_eV": -6.2, "upper_mark_eV": -0.5}, "C 2p": {"electrons_per_atom": 2.5, "centre_eV": -3.11, "lower_mark_eV": -6.2, "upper_mark_eV": -1.5}, "O 2p": {"electrons_per_atom": 5.0, "centre_eV": -3.8, "lower_mark_eV": -7.7, "upper_mark_eV": -1.2}, "N 2p": {"electrons_per_atom": 3.6, "centre_eV": -2.57, "lower_mark_eV": -5.1, "upper_mark_eV": -1.4}, "H 1s": {"electrons_per_atom": 0.4, "centre_eV": -6.93, "lower_mark_eV": -8.3, "upper_mark_eV": -4.3}}, "shares_within_0.3_eV_of_the_valence_band_top_percent": {"Mo 4d": 61, "N 2p": 35, "O 2p": 2, "C 2p": 2, "the rest": 1}, "shares_within_0.3_eV_of_the_conduction_band_bottom_percent": {"Mo 4d": 63, "N 2p": 34, "C 2p": 1, "O 2p": 1, "the rest": 1}, "shares_of_the_highest_filled_state_percent": {"Mo 4d": 61, "N 2p": 35, "O 2p": 2, "C 2p": 2, "the rest": 1}, "shares_of_the_lowest_empty_state_percent": {"Mo 4d": 63, "N 2p": 34, "C 2p": 1, "Er 5d": 1, "the rest": 1}}, "ground_state": {"method": "r²SCAN+rVV10", "program": "our DFT code", "energy_above_hull_meV_per_atom": 380, "magnetic_order_without_4f_moments": "antiferromagnetic"}, "run_times": {"this_property": ["Our DFT code, r²SCAN+rVV10 single point with density of states (60 atoms, 36 k-points, 288-point k-mesh for the density of states, spin-polarised): 5.6 min on 16 vCPUs (AMD EPYC)."]}}